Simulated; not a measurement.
{"formula": "KLi2(OH)3", "space_group": "P2_1/m", "property": "band gap under pressure", "method": {"name": "r²SCAN+rVV10, from cells of slightly less and more volume with the shape and atoms relaxed, at 0 K", "program": "dft", "known_error": "In our tests of r²SCAN on nine mostly stiff crystals without moments, the gap's dE/d ln V was on average 1.0 eV from the measured one and its dE/dP 7 meV per GPa, though a soft crystal's error per GPa can be many times that."}, "notes": ["The remaining notes are on the crystal's structure and ground state.", "The gap in r²SCAN+rVV10 is typically 20 to 30% too narrow, by our tests."], "caution": "The crystal's structure or ground state is in some doubt; see the notes after the results.", "structure": {"cell": {"a": 5.663, "b": 5.034, "c": 5.946, "beta": 102.48}, "sites": [["K", "2e", 0.1579, 0.25, 0.2734], ["Li", "4f", 0.3487, 0.0043, 0.8156], ["O", "2e", 0.0881, 0.25, 0.7967], ["O", "2e", 0.6182, 0.25, 0.9207], ["O", "2e", 0.6763, 0.25, 0.4203], ["H", "2e", 0.6135, 0.25, 0.5586], ["H", "2e", 0.7806, 0.25, 0.8906], ["H", "2e", 0.9687, 0.25, 0.6518]], "relaxed_in": "r²SCAN+rVV10", "starting_structure": "a calculated one from the Materials Project"}, "values": {"gap_slope_with_pressure_meV_per_GPa": 154, "gap_slope_with_log_volume_eV": -6.0, "least_direct_gap_slope_with_log_volume_eV": -6.0, "hydrostatic_bulk_modulus_GPa": 38.9}, "ground_state": {"method": "r²SCAN+rVV10", "program": "dft", "energy_above_hull_meV_per_atom": 0, "band_gap_eV": 5.49, "magnetic_order": "none"}, "notes_on_the_results": {"notes": ["With 2% less and more volume (steps of 0.02 in ln V), and the shape and atoms relaxed, the pressure changes by +0.82 and −0.74 GPa, which is a bulk modulus of 38.9 GPa. Each 1% of volume changes a by 0.34%, b by 0.28% and c by 0.41%, and the angles too.", "The r²SCAN+rVV10 gap changes by +122 meV when squeezed and by −118 meV when stretched, so dE/d ln V is −6.00 eV and dE/dP is 154.2 meV per GPa.", "The gap stays direct, so the least direct gap has nearly the same slope.", "The remaining notes are on the crystal's structure and ground state.", "Learned potentials relaxed some other structures of this formula and put them higher, and DFT didn't calculate them, so one may still be lower."]}, "run_times": {"this_property": ["r²SCAN+rVV10 relaxation in a fixed cell, 7 runs (18 atoms, 240 k-points): from 9 s (1 step) to 19 s (5 steps) on 16 vCPUs (AMD EPYC), summing to 1.7 min.", "r²SCAN+rVV10 single point with band energies, 3 runs (18 atoms, 60 k-points, bands at 73 k-points): 5 to 7 s each on 16 vCPUs (AMD EPYC), summing to 18 s.", "Together these used 32 vCPU-minutes."]}}